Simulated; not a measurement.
{"formula": "C7H3Br2NO5", "space_group": "P2_1/c", "property": "Bader charges", "method": {"name": "r²SCAN+rVV10, with Bader's analysis of the density", "program": "our DFT code", "known_error": "In our tests on over 100 crystals, our DFT code's and VASP's mean charges of an element differed by 0.01 e in the median, and by about 0.3 e at most, in perchlorates, where our DFT code's match a calculation with all the electrons."}, "notes": ["Sites are numbered by element in the order of the structure's list, and are given only where an element's atoms differ by 0.05 e or more.", "A Bader charge is not an oxidation state: in a salt it's usually smaller, and in an alloy it also counts how the atoms share the space.", "Our own script averages the atoms' charges, and gives any maximum of the density on a bond between two like atoms of a non-metal or metalloid to those atoms."], "caution": "The crystal's structure or ground state is in some doubt; see the notes after the results.", "structure": {"cell": {"a": 7.577, "b": 14.936, "c": 8.401, "beta": 110.07}, "sites": [["C", "4e", 0.0806, 0.1091, 0.2604], ["C", "4e", 0.1035, 0.021, 0.3093], ["C", "4e", 0.1792, 0.1781, 0.3685], ["C", "4e", 0.2213, 0.5018, 0.9725], ["C", "4e", 0.2981, 0.1526, 0.5321], ["C", "4e", 0.3147, 0.063, 0.5878], ["C", "4e", 0.4053, 0.0388, 0.7715], ["H", "4e", 0.0274, 0.5308, 0.723], ["H", "4e", 0.2329, 0.1996, 0.9052], ["H", "4e", 0.3933, 0.0231, 0.068], ["O", "4e", 0.1555, 0.2387, 0.8121], ["O", "4e", 0.3207, 0.0538, 0.87], ["O", "4e", 0.3911, 0.2013, 0.1006], ["O", "4e", 0.4362, 0.0039, 0.1905], ["O", "4e", 0.4696, 0.6943, 0.7227], ["N", "4e", 0.4126, 0.2187, 0.6434], ["Br", "4e", 0.0901, 0.6399, 0.4541], ["Br", "4e", 0.2449, 0.6247, 0.0295]], "relaxed_in": "r²SCAN+rVV10", "starting_structure": "a measured one from the Crystallography Open Database"}, "values": {"mean_charges_e": {"C": 0.41, "H": 0.48, "O": -0.93, "N": 0.31, "Br": 0.0}, "charges_of_unlike_sites_e": {"C1": -0.05, "C2": 0.08, "C3": 0.74, "C4": -0.05, "C5": 0.35, "C6": 0.06, "C7": 1.76, "H1": 0.13, "H2": 0.66, "H3": 0.66, "O1": -1.19, "O2": -1.24, "O3": -0.51, "O4": -1.22, "O5": -0.49}, "mean_basin_volumes_Å3": {"C": 8.4, "H": 2.8, "O": 15.6, "N": 6.8, "Br": 34.7}}, "ground_state": {"method": "r²SCAN+rVV10", "program": "our DFT code", "energy_above_hull_meV_per_atom": 401, "magnetic_order": "none"}, "notes_on_the_results": {"notes": ["The remaining notes are on the crystal's structure and ground state.", "In our tests on crystals of molecules, so narrow a gap in r²SCAN+rVV10 was typically 25 to 40% narrower than HSE06's, which may itself be too narrow."]}, "run_times": {"this_property": ["Our DFT code, r²SCAN+rVV10 single point with Bader charges (72 atoms, 48 k-points): 37 s on 16 vCPUs (Intel Xeon)."]}}